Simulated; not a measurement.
{"formula": "FeNi3Zn2", "space_group": "P4/mmm", "property": "magnetic moments under pressure", "method": {"name": "r²SCAN, from cells of slightly less and more volume with the shape and atoms relaxed, at 0 K", "program": "dft", "known_error": "In our tests of r²SCAN on three strongly magnetic metals, the net moment's fall with pressure was within 12% of the measured one in two of them, but three times too small in YFe₂, and in 29 crystals whose d ln m/d ln V was 1 or more, another meta-GGA found no magnetic order in half, and typically differed by a factor of two in the rest."}, "notes": ["The remaining notes are on the crystal's structure and ground state.", "r²SCAN puts the magnetic metals Cr, Fe and Co too low in energy beside many of their compounds, so one that has been made can seem unstable, most of all where that element is among its competing phases.", "r²SCAN can give a metal moments that are too large, or that the real one lacks, and can choose the wrong order."], "caution": "The crystal's structure or ground state is in some doubt; see the notes after the results.", "structure": {"cell": {"a": 2.629, "c": 9.979}, "sites": [["Fe", "1a", 0, 0, 0], ["Ni", "1d", 0.5, 0.5, 0.5], ["Ni", "2h", 0.5, 0.5, 0.164], ["Zn", "2g", 0, 0, 0.334]], "relaxed_in": "r²SCAN", "starting_structure": "a calculated one from the Alexandria database"}, "values": {"log_moment_slope_with_log_volume": null, "hydrostatic_bulk_modulus_GPa": null}, "ground_state": {"method": "r²SCAN", "program": "dft", "energy_above_hull_meV_per_atom": 23, "magnetic_order": "antiferromagnetic", "kind_of_order_is_decided_in_this_method": false}, "notes_on_the_results": {"notes": ["Under pressure the cell shears or folds, by up to 16.2%, so no slope is given.", "The remaining notes are on the crystal's structure and ground state.", "The magnetic order is undecided, since the lowest states are too close to rank with confidence."]}, "run_times": {"this_property": ["r²SCAN relaxation in a fixed cell, 5 runs (12 atoms, 676 k-points, spin-polarised): from 23 s to 55 s (both of those: 4 steps) on 16 vCPUs (AMD EPYC), summing to 3.0 min."]}}